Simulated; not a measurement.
{"formula": "Cs3Rb2OsO6", "space_group": "C2/m", "property": "magnetic ordering temperature, exchange couplings and magnons", "method": {"name": "r²SCAN linear response, with a classical Monte Carlo", "program": "The DFT code and UppASD 6.0.2", "known_error": "On insulators it came within a fifth of the measured ordering temperature for 10 of 16 in our first test, but within a quarter for only 3 of 11 in a second, where it gave 0.5 to 5 times the measured one."}, "notes": ["These values belong to the calculated collinear order, which may well not be the real one, and another order would have others.", "The spins are turned slightly, with all the electrons free to relax, and the energy is mapped on E = −Σ J e·e over pairs of unit vectors, so a positive J favours parallel spins.", "The response is on a k-mesh of 60 points, with 252 empty bands and a smearing of 0.05 eV.", "Moments on 4d and 5d elements, here Os, often shrink when they're turned far, which this model leaves out. Of the insulators on which we first tested this response against measurement, only one had such spins.", "The Curie–Weiss temperature is much rougher than an ordering temperature, and can have the wrong sign where couplings compete.", "A coupling's neighbours are the number of such pairs that an atom of its first site has, on average.", "With the same couplings, quantum spins S would have mean-field and Curie–Weiss temperatures (S + 1)/S times as large as these classical ones.", "The values leave out spin–orbit coupling.", "The remaining notes are on the crystal's structure and ground state.", "The magnetic orders were compared without spin–orbit coupling, which is strong on Os, and can change which is lowest.", "r²SCAN can choose the wrong magnetic order, or give one to a crystal that really has none."], "caution": "Some of these results are doubtful; see the notes after them.", "values": {"curie_temperature_K": 21, "mean_field_temperature_K": 30, "curie_weiss_temperature_K": 30, "model_keeps_the_order": true, "magnon_bandwidth_meV": 35, "spin_wave_stiffness_meV_Å2": 87, "exchange_stiffness_pJ_per_m": 0.14, "mean_spins_with_what_they_induce_μB": {"Os": 0.99}, "chief_couplings": [{"pair": "Os–Os", "distance_Å": 6.69, "neighbours": 2, "J_meV": 1.52}, {"pair": "Os–Os", "distance_Å": 6.71, "neighbours": 4, "J_meV": 1.37}, {"pair": "Os–Os", "distance_Å": 6.71, "neighbours": 2, "J_meV": 0.16}, {"pair": "Os–Os", "distance_Å": 7.75, "neighbours": 2, "J_meV": -0.43}, {"pair": "Os–Os", "distance_Å": 8.65, "neighbours": 2, "J_meV": -0.2}, {"pair": "Os–Os", "distance_Å": 8.65, "neighbours": 2, "J_meV": 0.08}]}, "structure": {"cell": {"a": 6.722, "b": 11.611, "c": 6.688, "beta": 109.36}, "sites": [["Cs", "2a", 0, 0, 0], ["Cs", "4g", 0, 0.3322, 0], ["Rb", "4h", 0, 0.1666, 0.5], ["Os", "2d", 0, 0.5, 0.5], ["O", "4i", 0.3273, 0, 0.6816], ["O", "8j", 0.1744, 0.3845, 0.6713]], "relaxed_in": "r²SCAN", "starting_structure": "a calculated one from the Alexandria database"}, "ground_state": {"method": "r²SCAN", "program": "dft", "energy_above_hull_meV_per_atom": 6, "magnetic_order": "ferromagnetic", "kind_of_order_is_decided_in_this_method": false}, "notes_on_the_results": {"notes": ["In this calculation it is an insulator, with a gap of 0.18 eV. That is judged on a k-mesh, between whose points so narrow a gap may close.", "All of one atom's couplings add up to: Os +7.76 meV. The model fades them out between 7 and 14 Å, and each sum is of the faded ones, though the chief couplings are given whole. Pairs that the crystal's symmetry relates have different couplings in this order, which no Heisenberg model on a rigid lattice would give. One cause may be that the order strains the cell, so that the pairs' lengths differ from those listed by up to 0.03 Å. The couplings are therefore averaged for all but the magnons, and then add up to: Os +7.76 meV.", "In the model this order is stable against every small turn, so no spiral, canting or other order lies lower.", "The magnons are from linear spin-wave theory without anisotropy. Their stiffness is the geometric mean of three principal values that run from 40 to 210 meV Å².", "In our tests this response put near neighbours' couplings up to about 4 meV too far in favour of the order that it started from. With couplings as weak as these, that can decide whether the order is stable, and raise its temperature and its magnons' energies and speeds.", "The remaining notes are on the crystal's structure and ground state.", "The magnetic order is undecided, since an order that lay near or below parallel spins in rougher runs has no final run on this structure.", "A distortion to a lower symmetry strains the crystal by up to 0.4% and shifts atoms by up to 0.02 Å, which is averaged out in the structure that is given.", "Without a U, the gap in r²SCAN of a compound with moments on an open d shell can be several times too narrow."]}, "run_times": {"this_property": ["r²SCAN single point (24 atoms, 32 k-points, spin-polarised, light settings): 14 s on 16 vCPUs (Intel Xeon).", "r²SCAN single point with exchange couplings (24 atoms, 60 k-points, spin-polarised): 8.7 min on 16 vCPUs (Intel Xeon).", "UppASD, classical Heisenberg Monte Carlo temperature scan with the model's ground state and spin waves (2 spins and 52 couplings per cell, supercells of some thousands of spins): 22 s on 16 vCPUs (AMD EPYC).", "Together these used 2.5 vCPU-hours."]}}